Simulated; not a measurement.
{"fragment": "Al(Me-amd)I2", "formula": "AlC4H9N2I2", "abbreviations": {"Me-amd": "N,N'-dimethylacetamidinate, C4H9N2"}, "face": "IrAl(110)", "about": "Part of a network of reactions for the thermal atomic layer deposition of IrAl on itself. The slab was cut from the crystal at rev-vdW-DF2's lattice (a = 3.006 Å), and is 6.5 Å thick, with its lowest 50% of atoms held and Al and Ir outermost. In rev-vdW-DF2 it had the lowest surface energy, by only 1 to 3%, of 8 endings of 5 low-index faces that aren't polar, each in its smallest cell, at chemical potentials midway between those of the film's equilibria with its two neighbouring solids. In rev-vdW-DF2's tests of this slab with Cl, CO and an adatom, a finer k-mesh than the energies' moved an energy of adsorption by up to 0.04 eV (2.2%), a wider cell (where the site was the same) by 0.02 eV (1.0%), and more held layers by 0.08 eV (4.1%), where the percentages are of those energies' mean size.", "method": "Plane-wave PAW DFT. rev-vdW-DF2 made the structures and vibrations, from starts that learned potentials proposed, and r²SCAN+rVV10, optB88-vdW and RPBE are single points on those structures. optB88-vdW is close kin to rev-vdW-DF2, so their agreement shows little, and RPBE has no dispersion, so it binds large fragments too weakly. A star marks what is adsorbed. Each fragment is alone in its cell on a clean face, where a film that grows is crowded and rough. Energies are electronic, with no zero-point energy unless they say so. The slab is Al32Ir32, with its lowest 32 atoms held, in a cell of 1.02 nm² by 25 Å, with a dipole correction. Its k-mesh is 2×2 shifted for structures and 3×3 for energies, which are extrapolated from a Gaussian smearing of 0.2 eV. Each energy had a search for lower electronic states. rev-vdW-DF2's also tested for a magnet, and the other methods have spin only where it found one. Free molecules and solids were relaxed in rev-vdW-DF2 too, in cells and meshes of their own, and each method has one cutoff for them and the slab. Atoms count as bonded within 1.22 times the sum of their covalent radii plus 0.1 Å, and hollows of different stacking aren't told apart. Wavenumbers are with the slab held still, so by the reduced mass the stretch of a bond to one of its atoms is too low, by up to about half where that atom is much the lighter.", "search": "The learned potential PET-MAD relaxed 112 starts, which were made by docking it at random sites. It then tried 96 changes to the lowest. Another learned potential relaxed 144 more starts. DFT relaxed 5 of the proposed structures.", "known_errors": ["Against 9 binding energies of H, O and small molecules on Ru, Rh and Ir, derived from measurements, the mean absolute error was 0.33 eV (29% of the mean size) in rev-vdW-DF2, 0.49 (43%) in r²SCAN+rVV10, 0.33 (29%) in optB88-vdW and 0.29 (25%) in RPBE. In rev-vdW-DF2, all of them were too strong. RPBE's error is mostly that of NH₃ and two alkanes, which it binds too weakly or not at all. In rev-vdW-DF2, 7 differences between them of over 0.2 eV (0.61 on average) were 25% off, and 100% had the right sign. So rev-vdW-DF2 missed our pass mark (0.2 eV and 25%, with differences under 50% off and 85% right in sign). Trends between faces are barely tested. No measured case had a halogen, a precursor or a large ligand, or was on Mo or a compound.", "In all 26 whole reactions that were checked against tabulated enthalpies (of metal halides, carbonyls and RuO₄), all four methods put the way from the gaseous precursor to the film too far uphill, by a mean 1.6 to 1.9 eV a molecule (47% to 57% of the mean size). Their spread doesn't show this error, and how it's shared among the steps is unknown.", "A random 75 early fragments were searched again, about three times as hard and from another seed. In rev-vdW-DF2 that found a state over 0.1 eV lower (3% of a mean formation energy) in 6 of them, by at most 0.8 eV. The larger ones among them had had about 50 to 65 starts on PET-MAD, where later ones have 112."], "first_starts_that_became_something_else_on_PET-MAD": {"Al(Me-amd)I* + I*": 77, "Al(Me-amd)* + 2 I*": 7}, "adsorption_energy_eV": {"reaction": "Al(Me-amd)I2(g) → Al(Me-amd)I2*", "rev-vdW-DF2": -2.59, "r²SCAN+rVV10": -2.92, "optB88-vdW": -2.59, "RPBE": -0.53, "range": "2.39 eV, 111% of their mean size (0.33 eV without RPBE)", "signs": "agree"}, "formation_energy_eV": {"reaction": "Al(solid) + 4 CH4(g) + 2 NH3(g) + 2 HI(g) → Al(Me-amd)I2* + 7.5 H2(g)", "rev-vdW-DF2": -1.4, "r²SCAN+rVV10": -1.3, "optB88-vdW": -1.73, "RPBE": 1.69, "range": "3.42 eV, 224% of their mean size (0.43 eV without RPBE)", "signs": "differ, but only by RPBE's"}, "desorption": {"about": "Whole, by detailed balance with an ideal gas, assuming that every collision sticks with no barrier, on 15 sites a nm². It may react sooner. The adsorbate's atoms vibrate harmonically on a rigid slab, with imaginary modes and those under 50 cm⁻¹ raised to that, which understates the entropy of what is loosely bound.", "°C": [200, 300, 400], "rev-vdW-DF2_zero_point_change_on_adsorbing_eV": 0.04, "free_energy_of_adsorption_at_10_Pa_eV": {"rev-vdW-DF2": [-0.89, -0.54, -0.2], "r²SCAN+rVV10": [-1.21, -0.87, -0.52], "optB88-vdW": [-0.89, -0.54, -0.2]}, "log10_rate_constant_per_s": {"rev-vdW-DF2": [-5.8, -1.2, 2.1], "r²SCAN+rVV10": [-9.3, -4.0, -0.4], "optB88-vdW": [-5.8, -1.2, 2.1], "range": [3.5, 2.8, 2.5]}, "unbound_at_this_structure_or_too_weakly_bound_for_a_rate_in": ["RPBE"]}, "in_rev-vdW-DF2": {"bonded": "Al to 1 Al and 2 Ir; N to 1 Al; N to 1 Ir; I to 1 Al and 1 Ir", "bonds_to_the_slab_Å": {"Al1–Ir(s)": [2.38, 3.04], "Al1–Al(s)": [2.94], "N6–Al(s)": [2.01], "N12–Ir(s)": [2.28], "I18–Ir(s)": [2.81], "I18–Al(s)": [3.08]}, "own_bonds_Å": {"C2–N6": 1.47, "N6–C7": 1.3, "C7–C8": 1.5, "Al1–N12": 2.03, "C7–N12": 1.42, "N12–C13": 1.5, "Al1–I17": 2.57, "Al1–I18": 3.05}, "bader_charge_e": 0.11, "bader_charges_e": {"Al1": 1.99, "C2": 0.29, "N6": -1.33, "C7": 0.97, "C8": 0.0, "N12": -1.21, "C13": 0.27, "I17": -0.72, "I18": -0.41}, "work_function_eV": {"clean": 5.22, "with_it": 4.27}, "d_band_centre_of_the_bonded_atoms_when_clean_eV": -1.69, "largest_move_of_a_slab_atom_Å": 0.27, "wavenumbers_cm-1": "24 33 40 61 73 78 99 101 123 141 192 197 202 212 245 250 287 318 352 399 405 419 551 580 639 798 928 981 1008 1061 1077 1087 1101 1128 1232 1349 1379 1393 1409 1417 1424 1434 1442 1456 1582 2905 2920 2941 2969 2995 3000 3008 3015 3046", "poses_and_their_eV_above_it_on_the_structures_mesh": [["Al to 1 Al and 2 Ir; N to 1 Al; N to 1 Ir; I to 1 Al and 1 Ir", 0.0], ["Al to 1 Al and 1 Ir; N to 1 Ir; N to 1 Al; I to 1 Ir", 0.07]], "structure_Å": "Al1 0.00 0.00 2.02; C2 -4.62 -1.71 3.01; H3 -4.61 -2.37 3.89; H4 -4.80 -0.67 3.33; H5 -5.45 -2.00 2.34; N6 -3.37 -1.81 2.25; C7 -2.24 -1.69 2.88; C8 -2.22 -1.46 4.37; H9 -2.98 -0.71 4.64; H10 -2.46 -2.39 4.91; H11 -1.24 -1.10 4.71; N12 -1.00 -1.76 2.20; C13 -0.13 -2.77 2.88; H14 0.88 -2.74 2.45; H15 -0.55 -3.78 2.73; H16 -0.04 -2.57 3.96; I17 1.27 0.41 4.21; I18 -2.30 1.96 2.43; Al(s) -1.86 0.46 -0.22; Ir(s) 0.77 0.45 -0.19; Ir(s) -0.95 -2.01 -0.07; Al(s) -3.56 -2.04 0.26; Ir(s) -2.74 2.90 -0.17"}, "doubts": ["Some of these results are doubtful; see the notes after them."], "notes_on_the_results": {"doubts": ["In DFT 3 of its 5 starts didn't stay whole, and the lowest of those became Al(Me-amd)* + 2 I*, so this minimum may be a high and short-lived one, whose energy is no guide to how strongly the face binds it."]}, "run_times": ["a search for a fragment's poses with the learned potential PET-MAD (82 atoms): 851 s on 16 vCPUs (AMD EPYC).", "relaxations with a learned potential, and not DFT (82 atoms): 27 s on one shared H100.", "rev-vdW-DF2 relaxation of a slab, 6 runs (64 to 82 atoms): 18 to 598 s each on 16 vCPUs (AMD EPYC, Intel Xeon).", "rev-vdW-DF2 single point on a slab, with a search for lower electronic states, 4 runs (64 to 82 atoms): 13 to 598 s each on 16 vCPUs (AMD EPYC, Intel Xeon).", "r²SCAN+rVV10 single point on a slab, with a search for lower electronic states, 2 runs (64 to 82 atoms): 79 to 187 s each on 16 vCPUs (AMD EPYC, Intel Xeon).", "optB88-vdW single point on a slab, with a search for lower electronic states, 2 runs (64 to 82 atoms): 30 to 38 s each on 16 vCPUs (AMD EPYC).", "RPBE single point on a slab, with a search for lower electronic states, 2 runs (64 to 82 atoms): 19 to 81 s each on 16 vCPUs (AMD EPYC, Intel Xeon).", "rev-vdW-DF2 force constants of an adsorbate by finite differences in the DFT code, 3 runs (82 atoms): 368 to 1,095 s each on 16 vCPUs (AMD EPYC, Intel Xeon)."]}